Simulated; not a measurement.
{"formula": "Zn2Sn2As3N", "space_group": "C2", "property": "point defect", "of": {"defect": "C on N's site"}, "method": {"name": "HSE06 supercell at one k-point, with the atoms held where r²SCAN left them after a search in PBEsol, and corrected for its size", "program": "VASP 6.6.1, with our DFT code for the band gap and the permittivities, and pydefect 0.10.1 for the correction", "known_error": "Only two deep acceptors' levels were checked, which were 0.06 and 0.13 eV deeper than measured; those tests had no host whose gap r²SCAN closes."}, "notes": ["Charges from +1 to −1 were calculated, in a supercell of 48 atoms whose images lie 10.5 Å apart. There, at one mean-value k-point, away from Γ, VASP relaxed ten defect structures with PBEsol, and then, with r²SCAN, the best at each charge that the defect held. A relaxation stops, often at its first step in the second functional, once it is predicted to gain under 4 meV more in the first or 8 meV in the second, and that gain is counted. One that runs out of steps may have up to 50 meV left. The size correction (after Kumagai and Oba) uses a static permittivity of 16 to 21 by axis, from our DFT code's perturbation theory with r²SCAN. That functional gives this crystal next to no gap, so the permittivity is a rough one, from a coarse k-mesh that avoids the points of high symmetry.", "A shallow level's depth isn't the hybrid's own, since the model takes its mass and permittivity from the study in r²SCAN.", "The values leave out spin–orbit coupling."], "caution": "Some of these results are doubtful; see the notes after them.", "values": {"host_band_gap_eV": 0.28, "stable_charges": [0, -1], "transition_levels": [{"charges": "0/-1", "above_valence_band_eV": 0.01, "below_conduction_band_eV": 0.27, "kind": "shallow acceptor"}]}, "structure": {"cell": {"a": 12.356, "b": 5.621, "c": 5.576, "beta": 116.45}, "sites": [["Zn", "4c", 0.1066, 0, 0.8103], ["Sn", "4c", 0.1169, 0.4271, 0.3949], ["As", "2a", 0, 0.7284, 0], ["As", "4c", 0.2488, 0.7098, 0.7829], ["N", "2b", 0, 0.2142, 0.5]], "relaxed_in": "r²SCAN", "starting_structure": "a calculated one from the Open Quantum Materials Database"}, "ground_state": {"method": "r²SCAN", "program": "our DFT code", "energy_above_hull_meV_per_atom": 92, "magnetic_order": "none"}, "notes_on_the_results": {"notes": ["VASP then ran HSE06 on two of the defect's structures and on the perfect cell, with the atoms held. Those are the states that were stable in r²SCAN or might become so, and the hybrid hasn't tested any other charge. The valence-band top is the perfect cell's highest level, moved by r²SCAN's step from its k-point to the true top, and the gap of 0.3 eV is HSE06's by our DFT code.", "As the Fermi level rises through the gap, the defect's charge goes from 0 to −1. (0/−1) is shallow: no deeper state of its hole was found, and a hydrogen-like model with a calculated band mass of 0.35 free-electron masses binds it by roughly 0.015 eV. No positive state was found to be stable in the gap.", "Counting from the valence-band top, the study from r²SCAN's energies, in the same gap, has (0/−1) shallow, about 0.015 eV from the valence-band top by a hydrogen-like model.", "At a charge of −1, it has 2 Zn at 2.02 Å and 2 Sn at 2.15 Å, where N had 2 Zn at 2.04 Å and 2 Sn at 2.15 Å.", "In HSE06 some of the charge is in a band at a charge of 0, so that state is left out.", "These further numbers aren't settled. A state at a charge of 0 isn't counted, since some of the charge is in a band. If it is counted, then by HSE06's own states, at 0 and −1, (0/−1) lies 0.06 eV below the conduction-band bottom. The energy of so spread a hole depends on the cell. At its one k-point, the perfect crystal's highest filled level lies 0.10 eV below the valence-band top, and the hole gains up to 0.13 eV by exchange with itself.", "With so narrow a gap in r²SCAN the bands are far from parabolic, so the band mass is rough, and so is a shallow level's depth. Only the nearest neighbours are listed, so longer bonds may be left out.", "In r²SCAN the crystal's bands meet or nearly do, so its step to the valence-band top is rough.", "The remaining notes are on the crystal's structure and ground state.", "The ground state's bands, in r²SCAN, touch or overlap only slightly, and that functional can close a real gap."]}, "run_times": {"this_property": ["Our DFT code, r²SCAN single point (8 atoms, 48 k-points): 9 s on 4 vCPUs (Intel Xeon Platinum 8488C).", "Our DFT code, HSE06 single point with band energies, 3 runs (8 atoms, 5×5×5 k-mesh): from 2.7 min (bands at 2 k-points) to 3.3 min (bands at 5 k-points) on 16 vCPUs (AMD EPYC), summing to 9.0 min.", "Our DFT code, r²SCAN single point with band energies (8 atoms, 135 k-points, bands at 4 k-points): 19 s on 4 vCPUs (Intel Xeon Platinum 8488C).", "Our DFT code, r²SCAN DFPT permittivity and Born charges with their ground state (8 atoms, 48 k-points): 7.2 min on 4 vCPUs (AMD EPYC).", "Our DFT code, r²SCAN DFPT Γ-point phonons with their ground state (8 atoms, 48 k-points): 38 min on 4 vCPUs (Intel Xeon 6975P-C).", "pydefect, finite-size charge corrections, 10 runs: 2 to 3 s each on 4 vCPUs (AMD EPYC), summing to 22 s.", "Its runs, timed or not, include those on the perfect crystal, and the semilocal search for the defect's structures."]}}